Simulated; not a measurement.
{"formula": "Ba4Ti11O26", "space_group": "P1", "property": "infrared spectrum", "method": {"name": "r²SCAN, from the harmonic vibrations at Γ and the Born charges", "program": "dft", "known_error": "In our tests of r²SCAN on 200 measured infrared and Raman lines of 41 crystals, half of the frequencies were within 1.6% and nine in ten within 7%, soft ones worst, but no intensity was compared with a measurement."}, "notes": ["By symmetry, the optical modes are 120A, seen in both Raman and infrared spectra.", "Only a few kinds of bond are examined in naming a mode's motion, so it may also stretch others.", "The lines are at their harmonic, transverse frequencies. Stability away from Γ wasn't calculated. Intensities are areas, averaged over directions and for a mole of the formula as it's written. A relative one has the largest as 100. Only the main shares of the kinetic energy are given.", "The remaining notes are on the crystal's structure and ground state.", "In a wide-gap oxide of Ti, V, Nb, Ta, Mo or W, the gap in r²SCAN is typically 0 to 15% below the measured edge of absorption, by our tests."], "caution": "The crystal's structure or ground state is in some doubt; see the notes after the results.", "structure": {"cell": {"a": 7.789, "b": 7.837, "c": 9.935, "alpha": 76.2, "beta": 66.98, "gamma": 75.75}, "sites": [["Ba", "1a", 0, 0, 0], ["Ba", "1a", 0.209, 0.2, 0.4702], ["Ba", "1a", 0.4931, 0.9852, 0.9962], ["Ba", "1a", 0.7141, 0.2058, 0.4574], ["Ti", "1a", 0.1048, 0.3516, 0.1377], ["Ti", "1a", 0.1154, 0.8699, 0.3196], ["Ti", "1a", 0.236, 0.4556, 0.8053], ["Ti", "1a", 0.3656, 0.5852, 0.4659], ["Ti", "1a", 0.4566, 0.7777, 0.6848], ["Ti", "1a", 0.5772, 0.3563, 0.1315], ["Ti", "1a", 0.6135, 0.8746, 0.3278], ["Ti", "1a", 0.7197, 0.4558, 0.8031], ["Ti", "1a", 0.8381, 0.6148, 0.0128], ["Ti", "1a", 0.8631, 0.5858, 0.4669], ["Ti", "1a", 0.9629, 0.7726, 0.6771], ["O", "1a", 0.0705, 0.118, 0.2489], ["O", "1a", 0.0956, 0.5737, 0.9952], ["O", "1a", 0.0962, 0.6366, 0.4788], ["O", "1a", 0.2167, 0.2549, 0.9437], ["O", "1a", 0.2154, 0.8061, 0.1505], ["O", "1a", 0.2335, 0.7109, 0.6659], ["O", "1a", 0.3345, 0.379, 0.6189], ["O", "1a", 0.3398, 0.3243, 0.1497], ["O", "1a", 0.3536, 0.9089, 0.8194], ["O", "1a", 0.3615, 0.8374, 0.3512], ["O", "1a", 0.4626, 0.4457, 0.3235], ["O", "1a", 0.4698, 0.5142, 0.791], ["O", "1a", 0.4959, 0.9585, 0.5196], ["O", "1a", 0.6033, 0.6197, 0.4702], ["O", "1a", 0.6213, 0.1037, 0.2331], ["O", "1a", 0.6118, 0.5734, 0.9952], ["O", "1a", 0.7019, 0.2539, 0.9406], ["O", "1a", 0.7284, 0.7682, 0.1495], ["O", "1a", 0.7326, 0.7105, 0.6682], ["O", "1a", 0.8315, 0.3802, 0.1324], ["O", "1a", 0.8446, 0.3773, 0.6195], ["O", "1a", 0.8567, 0.8306, 0.3556], ["O", "1a", 0.8571, 0.8419, 0.8579], ["O", "1a", 0.9627, 0.5092, 0.8092], ["O", "1a", 0.9794, 0.4521, 0.3226], ["O", "1a", 0.9763, 0.9721, 0.5468]], "relaxed_in": "r²SCAN", "starting_structure": "a calculated one from the Materials Project"}, "values": {"infrared_active_lines": 120, "strongest_line_cm-1": 516, "its_intensity_km_per_mol": 4438, "total_intensity_km_per_mol": 66627, "highest_polar_longitudinal_frequency_cm-1": 920, "lines": [{"frequency_cm-1": 60, "symmetry": "A", "relative_intensity": 0, "raman_active": true, "kinetic_energy": "Ba 88%"}, {"frequency_cm-1": 62, "symmetry": "A", "relative_intensity": 0, "raman_active": true, "kinetic_energy": "Ba 93%"}, {"frequency_cm-1": 73, "symmetry": "A", "relative_intensity": 0, "raman_active": true, "kinetic_energy": "Ba 94%"}, {"frequency_cm-1": 74, "symmetry": "A", "relative_intensity": 0, "raman_active": true, "kinetic_energy": "Ba 91%"}, {"frequency_cm-1": 78, "symmetry": "A", "relative_intensity": 0, "raman_active": true, "kinetic_energy": "Ba 88%"}, {"frequency_cm-1": 82, "symmetry": "A", "relative_intensity": 0, "raman_active": true, "kinetic_energy": "Ba 89%"}, {"frequency_cm-1": 87, "symmetry": "A", "relative_intensity": 0, "raman_active": true, "kinetic_energy": "Ba 91%"}, {"frequency_cm-1": 92, "symmetry": "A", "relative_intensity": 11, "raman_active": true, "kinetic_energy": "Ba 59%, Ti 21%, O 20%"}, {"frequency_cm-1": 95, "symmetry": "A", "relative_intensity": 5, "raman_active": true, "kinetic_energy": "Ti 85%"}, {"frequency_cm-1": 110, "symmetry": "A", "relative_intensity": 9, "raman_active": true, "kinetic_energy": "Ba 40%, Ti 36%, O 24%"}, {"frequency_cm-1": 114, "symmetry": "A", "relative_intensity": 10, "raman_active": true, "kinetic_energy": "Ba 53%, Ti 31%, O 17%"}, {"frequency_cm-1": 118, "symmetry": "A", "relative_intensity": 6, "raman_active": true, "kinetic_energy": "Ba 69%, Ti 18%"}, {"frequency_cm-1": 124, "symmetry": "A", "relative_intensity": 23, "raman_active": true, "kinetic_energy": "Ti 43%, Ba 36%, O 22%"}, {"frequency_cm-1": 124, "symmetry": "A", "relative_intensity": 8, "raman_active": true, "kinetic_energy": "Ti 41%, Ba 35%, O 24%"}, {"frequency_cm-1": 125, "symmetry": "A", "relative_intensity": 20, "raman_active": true, "kinetic_energy": "Ba 56%, Ti 27%, O 17%"}, {"frequency_cm-1": 134, "symmetry": "A", "relative_intensity": 2, "raman_active": true, "kinetic_energy": "Ti 62%, O 28%"}, {"frequency_cm-1": 139, "symmetry": "A", "relative_intensity": 8, "raman_active": true, "kinetic_energy": "Ti 58%, O 36%"}, {"frequency_cm-1": 154, "symmetry": "A", "relative_intensity": 7, "raman_active": true, "kinetic_energy": "Ti 72%, O 23%"}, {"frequency_cm-1": 159, "symmetry": "A", "relative_intensity": 11, "raman_active": true, "kinetic_energy": "O 46%, Ti 46%"}, {"frequency_cm-1": 163, "symmetry": "A", "relative_intensity": 3, "raman_active": true, "kinetic_energy": "Ti 71%, O 24%"}, {"frequency_cm-1": 168, "symmetry": "A", "relative_intensity": 4, "raman_active": true, "kinetic_energy": "Ti 57%, O 37%"}, {"frequency_cm-1": 173, "symmetry": "A", "relative_intensity": 2, "raman_active": true, "kinetic_energy": "Ti 52%, O 47%"}, {"frequency_cm-1": 177, "symmetry": "A", "relative_intensity": 2, "raman_active": true, "kinetic_energy": "O 56%, Ti 42%"}, {"frequency_cm-1": 178, "symmetry": "A", "relative_intensity": 3, "raman_active": true, "kinetic_energy": "Ti 54%, O 45%"}, {"frequency_cm-1": 189, "symmetry": "A", "relative_intensity": 12, "raman_active": true, "kinetic_energy": "O 68%, Ti 31%"}, {"frequency_cm-1": 192, "symmetry": "A", "relative_intensity": 79, "raman_active": true, "kinetic_energy": "O 54%, Ti 43%"}, {"frequency_cm-1": 195, "symmetry": "A", "relative_intensity": 36, "raman_active": true, "kinetic_energy": "Ti 56%, O 42%"}, {"frequency_cm-1": 202, "symmetry": "A", "relative_intensity": 13, "raman_active": true, "kinetic_energy": "O 64%, Ti 34%"}, {"frequency_cm-1": 207, "symmetry": "A", "relative_intensity": 28, "raman_active": true, "kinetic_energy": "O 58%, Ti 38%"}, {"frequency_cm-1": 208, "symmetry": "A", "relative_intensity": 9, "raman_active": true, "kinetic_energy": "Ti 67%, O 32%"}, {"frequency_cm-1": 211, "symmetry": "A", "relative_intensity": 75, "raman_active": true, "kinetic_energy": "O 58%, Ti 41%"}, {"frequency_cm-1": 221, "symmetry": "A", "relative_intensity": 8, "raman_active": true, "kinetic_energy": "O 59%, Ti 36%"}, {"frequency_cm-1": 226, "symmetry": "A", "relative_intensity": 21, "raman_active": true, "kinetic_energy": "O 77%, Ti 23%"}, {"frequency_cm-1": 232, "symmetry": "A", "relative_intensity": 24, "raman_active": true, "kinetic_energy": "O 72%, Ti 27%"}, {"frequency_cm-1": 232, "symmetry": "A", "relative_intensity": 49, "raman_active": true, "kinetic_energy": "O 57%, Ti 42%"}, {"frequency_cm-1": 236, "symmetry": "A", "relative_intensity": 19, "raman_active": true, "kinetic_energy": "O 79%, Ti 19%"}, {"frequency_cm-1": 241, "symmetry": "A", "relative_intensity": 0, "raman_active": true, "kinetic_energy": "O 78%, Ti 21%"}, {"frequency_cm-1": 244, "symmetry": "A", "relative_intensity": 42, "raman_active": true, "kinetic_energy": "O 69%, Ti 29%"}, {"frequency_cm-1": 253, "symmetry": "A", "relative_intensity": 8, "raman_active": true, "kinetic_energy": "O 70%, Ti 28%"}, {"frequency_cm-1": 256, "symmetry": "A", "relative_intensity": 12, "raman_active": true, "kinetic_energy": "O 55%, Ti 44%"}, {"frequency_cm-1": 257, "symmetry": "A", "relative_intensity": 11, "raman_active": true, "kinetic_energy": "O 76%, Ti 23%"}, {"frequency_cm-1": 259, "symmetry": "A", "relative_intensity": 14, "raman_active": true, "kinetic_energy": "O 66%, Ti 33%"}, {"frequency_cm-1": 263, "symmetry": "A", "relative_intensity": 19, "raman_active": true, "kinetic_energy": "O 66%, Ti 32%"}, {"frequency_cm-1": 264, "symmetry": "A", "relative_intensity": 16, "raman_active": true, "kinetic_energy": "O 66%, Ti 32%"}, {"frequency_cm-1": 270, "symmetry": "A", "relative_intensity": 26, "raman_active": true, "kinetic_energy": "O 65%, Ti 34%"}, {"frequency_cm-1": 273, "symmetry": "A", "relative_intensity": 13, "raman_active": true, "kinetic_energy": "O 83%, Ti 16%"}, {"frequency_cm-1": 276, "symmetry": "A", "relative_intensity": 8, "raman_active": true, "kinetic_energy": "O 76%, Ti 23%"}, {"frequency_cm-1": 281, "symmetry": "A", "relative_intensity": 9, "raman_active": true, "kinetic_energy": "O 69%, Ti 31%"}, {"frequency_cm-1": 285, "symmetry": "A", "relative_intensity": 18, "raman_active": true, "kinetic_energy": "O 63%, Ti 36%"}, {"frequency_cm-1": 287, "symmetry": "A", "relative_intensity": 2, "raman_active": true, "kinetic_energy": "O 59%, Ti 40%"}, {"frequency_cm-1": 289, "symmetry": "A", "relative_intensity": 28, "raman_active": true, "kinetic_energy": "O 79%, Ti 20%"}, {"frequency_cm-1": 290, "symmetry": "A", "relative_intensity": 3, "raman_active": true, "kinetic_energy": "O 68%, Ti 31%"}, {"frequency_cm-1": 292, "symmetry": "A", "relative_intensity": 11, "raman_active": true, "kinetic_energy": "O 58%, Ti 42%"}, {"frequency_cm-1": 302, "symmetry": "A", "relative_intensity": 2, "raman_active": true, "kinetic_energy": "O 93%"}, {"frequency_cm-1": 304, "symmetry": "A", "relative_intensity": 20, "raman_active": true, "kinetic_energy": "O 73%, Ti 27%"}, {"frequency_cm-1": 313, "symmetry": "A", "relative_intensity": 7, "raman_active": true, "kinetic_energy": "O 88%"}, {"frequency_cm-1": 316, "symmetry": "A", "relative_intensity": 6, "raman_active": true, "kinetic_energy": "O 79%, Ti 21%"}, {"frequency_cm-1": 318, "symmetry": "A", "relative_intensity": 0, "raman_active": true, "kinetic_energy": "O 78%, Ti 22%"}, {"frequency_cm-1": 321, "symmetry": "A", "relative_intensity": 5, "raman_active": true, "kinetic_energy": "O 72%, Ti 28%"}, {"frequency_cm-1": 332, "symmetry": "A", "relative_intensity": 0, "raman_active": true, "kinetic_energy": "O 52%, Ti 48%"}, {"frequency_cm-1": 334, "symmetry": "A", "relative_intensity": 5, "raman_active": true, "kinetic_energy": "O 80%, Ti 20%"}, {"frequency_cm-1": 336, "symmetry": "A", "relative_intensity": 8, "raman_active": true, "kinetic_energy": "O 75%, Ti 25%"}, {"frequency_cm-1": 342, "symmetry": "A", "relative_intensity": 2, "raman_active": true, "kinetic_energy": "O 74%, Ti 26%"}, {"frequency_cm-1": 348, "symmetry": "A", "relative_intensity": 13, "raman_active": true, "kinetic_energy": "O 79%, Ti 21%"}, {"frequency_cm-1": 353, "symmetry": "A", "relative_intensity": 9, "raman_active": true, "kinetic_energy": "O 74%, Ti 26%"}, {"frequency_cm-1": 357, "symmetry": "A", "relative_intensity": 5, "raman_active": true, "kinetic_energy": "O 72%, Ti 28%"}, {"frequency_cm-1": 359, "symmetry": "A", "relative_intensity": 11, "raman_active": true, "kinetic_energy": "O 83%, Ti 16%"}, {"frequency_cm-1": 362, "symmetry": "A", "relative_intensity": 10, "raman_active": true, "kinetic_energy": "O 56%, Ti 43%"}, {"frequency_cm-1": 372, "symmetry": "A", "relative_intensity": 9, "raman_active": true, "kinetic_energy": "O 75%, Ti 25%", "motion": "stretches Ti–O"}, {"frequency_cm-1": 376, "symmetry": "A", "relative_intensity": 6, "raman_active": true, "kinetic_energy": "O 75%, Ti 25%"}, {"frequency_cm-1": 379, "symmetry": "A", "relative_intensity": 8, "raman_active": true, "kinetic_energy": "O 64%, Ti 36%"}, {"frequency_cm-1": 384, "symmetry": "A", "relative_intensity": 20, "raman_active": true, "kinetic_energy": "O 80%, Ti 20%"}, {"frequency_cm-1": 392, "symmetry": "A", "relative_intensity": 4, "raman_active": true, "kinetic_energy": "O 89%"}, {"frequency_cm-1": 393, "symmetry": "A", "relative_intensity": 4, "raman_active": true, "kinetic_energy": "O 71%, Ti 29%"}, {"frequency_cm-1": 400, "symmetry": "A", "relative_intensity": 9, "raman_active": true, "kinetic_energy": "O 88%"}, {"frequency_cm-1": 406, "symmetry": "A", "relative_intensity": 36, "raman_active": true, "kinetic_energy": "O 89%", "motion": "stretches Ti–O"}, {"frequency_cm-1": 409, "symmetry": "A", "relative_intensity": 6, "raman_active": true, "kinetic_energy": "O 80%, Ti 20%", "motion": "stretches Ti–O"}, {"frequency_cm-1": 415, "symmetry": "A", "relative_intensity": 19, "raman_active": true, "kinetic_energy": "O 85%"}, {"frequency_cm-1": 429, "symmetry": "A", "relative_intensity": 3, "raman_active": true, "kinetic_energy": "O 90%"}, {"frequency_cm-1": 432, "symmetry": "A", "relative_intensity": 0, "raman_active": true, "kinetic_energy": "O 53%, Ti 46%"}, {"frequency_cm-1": 439, "symmetry": "A", "relative_intensity": 7, "raman_active": true, "kinetic_energy": "O 73%, Ti 27%"}, {"frequency_cm-1": 440, "symmetry": "A", "relative_intensity": 8, "raman_active": true, "kinetic_energy": "O 79%, Ti 21%"}, {"frequency_cm-1": 449, "symmetry": "A", "relative_intensity": 3, "raman_active": true, "kinetic_energy": "O 83%, Ti 17%", "motion": "stretches Ti–O"}, {"frequency_cm-1": 455, "symmetry": "A", "relative_intensity": 7, "raman_active": true, "kinetic_energy": "O 85%, Ti 15%", "motion": "stretches Ti–O"}, {"frequency_cm-1": 457, "symmetry": "A", "relative_intensity": 6, "raman_active": true, "kinetic_energy": "O 76%, Ti 23%"}, {"frequency_cm-1": 476, "symmetry": "A", "relative_intensity": 1, "raman_active": true, "kinetic_energy": "O 74%, Ti 26%"}, {"frequency_cm-1": 478, "symmetry": "A", "relative_intensity": 25, "raman_active": true, "kinetic_energy": "O 70%, Ti 30%"}, {"frequency_cm-1": 480, "symmetry": "A", "relative_intensity": 6, "raman_active": true, "kinetic_energy": "O 85%"}, {"frequency_cm-1": 487, "symmetry": "A", "relative_intensity": 12, "raman_active": true, "kinetic_energy": "O 80%, Ti 20%", "motion": "stretches Ti–O"}, {"frequency_cm-1": 490, "symmetry": "A", "relative_intensity": 0, "raman_active": true, "kinetic_energy": "O 83%, Ti 17%"}, {"frequency_cm-1": 491, "symmetry": "A", "relative_intensity": 14, "raman_active": true, "kinetic_energy": "O 72%, Ti 28%"}, {"frequency_cm-1": 494, "symmetry": "A", "relative_intensity": 15, "raman_active": true, "kinetic_energy": "O 77%, Ti 23%"}, {"frequency_cm-1": 504, "symmetry": "A", "relative_intensity": 9, "raman_active": true, "kinetic_energy": "O 76%, Ti 24%", "motion": "stretches Ti–O"}, {"frequency_cm-1": 516, "symmetry": "A", "relative_intensity": 100, "raman_active": true, "kinetic_energy": "O 61%, Ti 39%", "motion": "stretches Ti–O"}, {"frequency_cm-1": 529, "symmetry": "A", "relative_intensity": 52, "raman_active": true, "kinetic_energy": "O 80%, Ti 20%", "motion": "stretches Ti–O"}, {"frequency_cm-1": 539, "symmetry": "A", "relative_intensity": 5, "raman_active": true, "kinetic_energy": "O 95%", "motion": "stretches Ti–O"}, {"frequency_cm-1": 543, "symmetry": "A", "relative_intensity": 7, "raman_active": true, "kinetic_energy": "O 72%, Ti 28%", "motion": "stretches Ti–O"}, {"frequency_cm-1": 554, "symmetry": "A", "relative_intensity": 5, "raman_active": true, "kinetic_energy": "O 80%, Ti 20%", "motion": "stretches Ti–O"}, {"frequency_cm-1": 559, "symmetry": "A", "relative_intensity": 0, "raman_active": true, "kinetic_energy": "O 77%, Ti 23%", "motion": "stretches Ti–O"}, {"frequency_cm-1": 572, "symmetry": "A", "relative_intensity": 7, "raman_active": true, "kinetic_energy": "O 82%, Ti 18%", "motion": "stretches Ti–O"}, {"frequency_cm-1": 577, "symmetry": "A", "relative_intensity": 27, "raman_active": true, "kinetic_energy": "O 78%, Ti 22%", "motion": "stretches Ti–O"}, {"frequency_cm-1": 580, "symmetry": "A", "relative_intensity": 1, "raman_active": true, "kinetic_energy": "O 78%, Ti 22%", "motion": "stretches Ti–O"}, {"frequency_cm-1": 585, "symmetry": "A", "relative_intensity": 1, "raman_active": true, "kinetic_energy": "O 90%", "motion": "stretches Ti–O"}, {"frequency_cm-1": 588, "symmetry": "A", "relative_intensity": 5, "raman_active": true, "kinetic_energy": "O 84%, Ti 16%", "motion": "stretches Ti–O"}, {"frequency_cm-1": 591, "symmetry": "A", "relative_intensity": 7, "raman_active": true, "kinetic_energy": "O 72%, Ti 28%", "motion": "stretches Ti–O"}, {"frequency_cm-1": 622, "symmetry": "A", "relative_intensity": 5, "raman_active": true, "kinetic_energy": "O 71%, Ti 29%", "motion": "stretches Ti–O"}, {"frequency_cm-1": 628, "symmetry": "A", "relative_intensity": 3, "raman_active": true, "kinetic_energy": "O 74%, Ti 26%", "motion": "stretches Ti–O"}, {"frequency_cm-1": 640, "symmetry": "A", "relative_intensity": 7, "raman_active": true, "kinetic_energy": "O 87%", "motion": "stretches Ti–O"}, {"frequency_cm-1": 675, "symmetry": "A", "relative_intensity": 72, "raman_active": true, "kinetic_energy": "O 87%", "motion": "stretches Ti–O"}, {"frequency_cm-1": 679, "symmetry": "A", "relative_intensity": 23, "raman_active": true, "kinetic_energy": "O 90%", "motion": "stretches Ti–O"}, {"frequency_cm-1": 707, "symmetry": "A", "relative_intensity": 9, "raman_active": true, "kinetic_energy": "O 91%", "motion": "stretches Ti–O"}, {"frequency_cm-1": 734, "symmetry": "A", "relative_intensity": 12, "raman_active": true, "kinetic_energy": "O 83%, Ti 17%", "motion": "stretches Ti–O"}, {"frequency_cm-1": 749, "symmetry": "A", "relative_intensity": 2, "raman_active": true, "kinetic_energy": "O 94%", "motion": "stretches Ti–O"}, {"frequency_cm-1": 761, "symmetry": "A", "relative_intensity": 0, "raman_active": true, "kinetic_energy": "O 94%", "motion": "stretches Ti–O"}, {"frequency_cm-1": 768, "symmetry": "A", "relative_intensity": 4, "raman_active": true, "kinetic_energy": "O 92%", "motion": "stretches Ti–O"}, {"frequency_cm-1": 797, "symmetry": "A", "relative_intensity": 4, "raman_active": true, "kinetic_energy": "O 84%, Ti 16%", "motion": "stretches Ti–O"}, {"frequency_cm-1": 829, "symmetry": "A", "relative_intensity": 18, "raman_active": true, "kinetic_energy": "O 89%", "motion": "stretches Ti–O"}, {"frequency_cm-1": 848, "symmetry": "A", "relative_intensity": 9, "raman_active": true, "kinetic_energy": "O 93%", "motion": "stretches Ti–O"}, {"frequency_cm-1": 868, "symmetry": "A", "relative_intensity": 20, "raman_active": true, "kinetic_energy": "O 78%, Ti 22%", "motion": "stretches Ti–O"}, {"frequency_cm-1": 910, "symmetry": "A", "relative_intensity": 2, "raman_active": true, "kinetic_energy": "O 77%, Ti 23%", "motion": "stretches Ti–O"}]}, "ground_state": {"method": "r²SCAN", "program": "dft", "energy_above_hull_meV_per_atom": 23, "magnetic_order": "none"}, "notes_on_the_results": {"notes": ["The Born charges, as means over directions and each element's atoms, are 2.93 for Ba, 5.34 for Ti and −2.71 for O. A line's dipole needn't follow from the mean Born charges, since their principal values run from 2.25 to 3.49 for Ba, from 2.93 to 8.06 for Ti and from −6.84 to −0.88 for O.", "The remaining notes are on the crystal's structure and ground state.", "Learned potentials relaxed some other structures of this formula and put them higher, and DFT didn't calculate them, so one may still be lower."]}, "run_times": {"this_property": ["r²SCAN DFPT Γ-point phonons, permittivity and Born charges with their ground state (41 atoms, 18 k-points, further k-points of its own for the field's response): 5.0 min on 16 vCPUs (AMD EPYC)."]}}